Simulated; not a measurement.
{"formula": "C14H20N2O3S", "space_group": "P-1", "property": "Bader charges", "method": {"name": "r²SCAN+rVV10, with Bader's analysis of the density", "program": "our DFT code", "known_error": "In our tests on over 100 crystals, our DFT code's and VASP's mean charges of an element differed by 0.01 e in the median, and by about 0.3 e at most, in perchlorates, where our DFT code's match a calculation with all the electrons."}, "notes": ["Sites are numbered by element in the order of the structure's list, and are given only where an element's atoms differ by 0.05 e or more.", "A Bader charge is not an oxidation state: in a salt it's usually smaller, and in an alloy it also counts how the atoms share the space.", "Our own script averages the atoms' charges, and gives any maximum of the density on a bond between two like atoms of a non-metal or metalloid to those atoms.", "The remaining notes are on the crystal's structure and ground state.", "In a crystal of molecules, the gap in r²SCAN+rVV10 was typically 35 to 45% narrower than by G₀W₀ in our tests."], "structure": {"cell": {"a": 6.533, "b": 10.461, "c": 10.923, "alpha": 101.83, "beta": 101.16, "gamma": 92.02}, "sites": [["C", "2i", 0.0023, 0.3446, 0.4244], ["C", "2i", 0.0259, 0.1067, 0.4081], ["C", "2i", 0.0352, 0.2169, 0.3344], ["C", "2i", 0.0985, 0.7562, 0.198], ["C", "2i", 0.1365, 0.8119, 0.7864], ["C", "2i", 0.1158, 0.8581, 0.1359], ["C", "2i", 0.238, 0.7546, 0.3115], ["C", "2i", 0.2525, 0.2323, 0.304], ["C", "2i", 0.2715, 0.9607, 0.1875], ["C", "2i", 0.289, 0.1802, 0.1678], ["C", "2i", 0.397, 0.8543, 0.361], ["C", "2i", 0.4156, 0.9565, 0.2993], ["C", "2i", 0.44, 0.2204, 0.9879], ["C", "2i", 0.4438, 0.5024, 0.7682], ["H", "2i", -0.0216, 0.6766, 0.1566], ["H", "2i", 0.0129, 0.4286, 0.3811], ["H", "2i", 0.0093, 0.8611, 0.0474], ["H", "2i", 0.0256, 0.0096, 0.3485], ["H", "2i", 0.1183, 0.8877, 0.5551], ["H", "2i", 0.1306, 0.7369, 0.8422], ["H", "2i", 0.127, 0.9075, 0.8473], ["H", "2i", 0.1528, 0.6648, 0.5536], ["H", "2i", 0.1188, 0.3612, 0.5135], ["H", "2i", 0.156, 0.1205, 0.4902], ["H", "2i", 0.2251, 0.6747, 0.3594], ["H", "2i", 0.2883, 0.8124, 0.7585], ["H", "2i", 0.32, 0.1826, 0.9022], ["H", "2i", 0.3226, 0.5257, 0.8233], ["H", "2i", 0.4187, 0.5422, 0.6823], ["H", "2i", 0.4557, 0.3968, 0.7451], ["H", "2i", 0.4642, 0.8585, 0.9916], ["H", "2i", 0.4589, 0.9667, 0.6632], ["H", "2i", 0.507, 0.8516, 0.4483], ["H", "2i", 0.4641, 0.6995, 0.0276], ["O", "2i", 0.1562, 0.4407, 0.2133], ["O", "2i", 0.2781, 0.4737, 0.0195], ["O", "2i", 0.4072, 0.2769, 0.3852], ["N", "2i", 0.2908, 0.0584, 0.1194], ["N", "2i", 0.3449, 0.2683, 0.0985], ["S", "2i", 0.3128, 0.4282, 0.1364]], "relaxed_in": "r²SCAN+rVV10", "starting_structure": "a measured one from the Crystallography Open Database"}, "values": {"mean_charges_e": {"C": 0.18, "H": 0.05, "O": -1.31, "N": -1.37, "S": 3.13}, "charges_of_unlike_sites_e": {"C1": -0.02, "C2": -0.02, "C3": 0.06, "C4": -0.05, "C5": -0.04, "C6": -0.04, "C7": -0.05, "C8": 1.05, "C9": 0.39, "C10": 1.2, "C11": -0.05, "C12": -0.04, "C13": 0.3, "C14": -0.2, "H1": 0.08, "H2": 0.04, "H3": 0.06, "H4": 0.03, "H5": 0.02, "H6": 0.02, "H7": 0.02, "H8": 0.02, "H9": 0.01, "H10": 0.01, "H11": 0.06, "H12": 0.02, "H13": 0.05, "H14": 0.12, "H15": 0.11, "H16": 0.1, "H17": 0.1, "H18": 0.05, "H19": 0.06, "H20": 0.08, "O1": -1.38, "O2": -1.38, "O3": -1.18, "N1": -1.33, "N2": -1.42}, "mean_basin_volumes_Å3": {"C": 9.4, "H": 6.4, "O": 17.7, "N": 13.0, "S": 5.6}}, "ground_state": {"method": "r²SCAN+rVV10", "program": "our DFT code", "energy_above_hull_meV_per_atom": 197, "magnetic_order": "none"}, "notes_on_the_results": {"notes": ["The basins leave out 4% of the cell, where the density is under 0.001 electrons per bohr³.", "The remaining notes are on the crystal's structure and ground state.", "Its volume ends 8% smaller than in the measured structure from which it began. The calculation leaves out thermal and zero-point expansion."]}, "run_times": {"this_property": ["Our DFT code, r²SCAN+rVV10 single point with Bader charges (80 atoms, 60 k-points): 35 s on 16 vCPUs (AMD EPYC)."]}}